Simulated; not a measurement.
{"formula": "CaNiCu", "space_group": "Cm", "property": "optical response and colour of a metal", "method": {"name": "r²SCAN", "program": "dft", "known_error": "In our tests on 21 metals, its reflectance near 633 nm missed the measured one by 4 percentage points in the median, but by 19 to 28 in copper, TiN and AuAl₂, and in an earlier test by 38 in VN."}, "notes": ["The spectrum is that of independent particles, without local fields or spin–orbit coupling. The free electrons' damping isn't calculated, but taken as 0.1 eV. The transitions between bands are smeared by 0.1 eV, and their lifetimes, which would smooth peaks and dips, are left out.", "A reflectance is a flat surface's at normal incidence, and the colour is that of its mirror reflection in daylight. They and ε are means over polarisations. The film is free-standing and has that mean ε, and the sunlight is AM1.5G. The sphere is far smaller than the wavelength, and a value for a range is a mean over photon energy.", "r²SCAN puts the filled d bands of Cu too high, so any transitions from them begin too low, in a true metal by some tenths of an eV.", "The lowest plasmon is taken as the first energy at which ε₁ rises through zero with an ε₂ under 2, or under 5 if that zero is sharp. The strongest peak of energy loss can lie far higher."], "caution": "The crystal's structure or ground state is in some doubt; see the notes after the results.", "values": {"unscreened_plasma_energy_of_free_electrons_eV": 4.29, "least_unscreened_plasma_energy_over_polarisations_eV": 3.76, "polarisation_of_plasmon_and_onset": "in the direction in which the crystal conducts best", "lowest_plasmon_eV": 7.32, "interband_onset_eV": null, "reflectance_percent": {"450 nm": 53, "550 nm": 56, "633 nm": 57, "650 nm": 57}, "permittivity_at_633_nm": {"ε1": -5.1, "ε2": 14}, "interband_ε2": {"0.5 eV": 56, "0.75 eV": 35, "1 eV": 31, "1.25 eV": 23, "1.5 eV": 19, "2 eV": 14, "3 eV": 8.6, "5 eV": 4.4}, "plasmonic_quality_−ε1/ε2_at_633_nm": 0.36, "colour_CIELAB": {"L*": 79, "a*": 0, "b*": 2, "C*": 2}, "sunlight_absorbed_by_an_opaque_piece_percent": 40, "daylight_through_a_10_nm_film_percent": 33, "width_of_hyperbolic_range_eV": 0.0, "absorption_of_a_small_sphere_in_water_um2_per_um3": {"400 to 700 nm": 20, "700 to 1350 nm": 6.1}, "mean_interband_ε2_from_800_to_2500_nm": 30}, "structure": {"cell": {"a": 9.918, "b": 4.052, "c": 5.079, "beta": 92.37}, "sites": [["Ca", "2a", 0, 0, 0], ["Ca", "2a", 0.4223, 0, 0.4999], ["Ni", "2a", 0.1519, 0, 0.5157], ["Ni", "2a", 0.7079, 0, 0.7452], ["Cu", "2a", 0.2703, 0, 0.9886], ["Cu", "2a", 0.7077, 0, 0.2507]], "relaxed_in": "r²SCAN", "starting_structure": "a calculated one from the Alexandria database"}, "ground_state": {"method": "r²SCAN", "program": "dft", "energy_above_hull_meV_per_atom": 38, "magnetic_order": "none"}, "notes_on_the_results": {"notes": ["The free electrons' plasma energy is 4.29 eV (4.7 along b, 4.4 nearly perpendicular to the ab plane and 3.8 at 4° from a). The plasmon is given for light polarised in the direction in which the crystal conducts best. With the transitions between bands, the lowest plasmon lies at 7.32 eV, where that polarisation's ε₁ rises through zero and ε₂, with the free electrons' part, is 1.7.", "For light polarised in the direction in which the crystal conducts best, the ε₂ of the transitions between bands is already over 1 at 0.3 eV, the lowest energy that is looked at, so no onset is given. A clear window, in which it stays under 1 just above the plasmon, is looked for only where the plasmon lies under 5 eV.", "At 633 nm, by axis, ε is −11 + 15i along b, −8.8 + 15i along c and 4.3 + 12i perpendicular to the bc plane. Depending on the polarisation, the reflectance runs from 41 to 67%, a contrast of 26 points.", "The absorption of a small sphere of it in water has no strong, clear peak between 0.5 and 5 eV, but rises to 119 μm² per μm³ by 5 eV. The sphere's plasmon needs ε₁ near −3.5 and a small ε₂.", "From 1.12 eV to 3.68 eV, ε₁ is negative for one polarisation and positive for another, and that is the widest of several such stretches. But to count as hyperbolic it has to be larger in size than ε₂ in both, and no such range is 0.05 eV wide. Within that stretch it comes nearest at 1.76 eV, where ε is −13 + 18i along b and 4.4 + 12i nearly perpendicular to the bc plane.", "The remaining notes are on the crystal's structure and ground state.", "Another structure of this formula, one from OQMD in space group Imma, lies 31 meV per atom below the crystal."]}, "run_times": {"this_property": ["r²SCAN single point with independent-particle optics (6 atoms, 672 k-points, 336-point k-mesh for the optics, 99 bands, k·p interpolation between the k-points): 3.2 min on 4 vCPUs (Intel Xeon)."]}}